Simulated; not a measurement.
{"reaction": "AsH2(iPr) → AsH3 + propene", "what": "β-Hydride elimination from iPr in isopropylarsine, in the gas", "ligands": {"iPr": "isopropyl"}, "about": "Each species is calculated as one uncharged molecule in vacuum, in its lowest form found, whatever its form in a real solid, liquid or vapour. Molecules are chosen to fill series, and some have never been made.", "series": ["β-Hydride elimination from iPr in MH2(iPr), in the gas", "β-Hydride elimination from X in AsH2X, in the gas"], "method": {"program": "The DFT code, in Gaussian basis sets, with all electrons and scalar relativity (X2C).", "structures": "Shapes, conformers and spins were searched with the learned potential OrbMol-v2. The lowest few of each spin were then relaxed in PBE0-D3(BJ), which also gave the harmonic vibrations. That used x2c-TZVPPall on C and H, and the energies' basis on other atoms.", "energies": "Single points on those structures, each with a search for lower electronic states, in x2c-TZVPPall (quadruple zeta from K on) with added diffuse functions, and with no counterpoise correction. Open shells are unrestricted, and so is a singlet where that lowers it. Each species has the spin that is lowest in ωB97M-V, which is the main method. ωB97M(2) is a double hybrid.", "CCSD(T)": "On restricted Hartree–Fock orbitals, in x2c-TZVPPall, plus MP2's change on going to x2c-QZVPPall with added diffuse functions. Hf to Hg instead have cc-pwCVTZ-PP and cc-pwCVQZ-PP, with core potentials. The valence is correlated, with any shells just under it, and the rest is frozen. It isn't extrapolated to a complete basis.", "thermal_terms": "An ideal gas at 1 bar, of rigid rotors with PBE0-D3(BJ)'s unscaled harmonic vibrations. The entropy of modes under about 100 cm⁻¹ is damped by Grimme's formula. Only one conformer counts, so entropies and free energies of floppy molecules are rough. All the methods share these terms, and the spin–orbit shift.", "charges_and_bond_orders": "Intrinsic charges and spin populations come from the DFT code's own form of intrinsic atomic orbitals, and bond orders are Wiberg–Mayer indices in similar orbitals.", "spin_orbit_coupling": "Only degenerate radicals' first-order lowering is counted, from their PBE0 orbitals, or for a free atom from the DFT code's built-in PBE atom."}, "check_against_measurements": "This kind of step is unchecked, as the check had no such case. On 16 measured enthalpies of reductive elimination (of H2, CH4, SiH4 or a halogen, mostly from groups 13 and 14), ωB97M-V is off by a mean of 11 kJ/mol (3.7%), and passes the marks that were set beforehand.", "check_of_the_search": "Of 139 random reactions that were searched again, with 2.5 times the effort and other random starts, 0 of 263 species and 2 of 32 saddles came out over 4 kJ/mol lower. The largest fall in a barrier was 41 kJ/mol (13%). The reaction enthalpies moved by a mean of 0.1 kJ/mol (0.04%). That leaves out 1 whose repeat hadn't ended.", "products_less_reactants": {"enthalpy_at_298_K_kJ_per_mol": {"ωB97M-V": 87.5, "PBE0-D3(BJ)": 98.8, "r²SCAN-D4": 89.7, "ωB97M(2)": 91.6, "CCSD(T)": 88.0}, "agreement": "The 5 values agree on its sign. They span 11 kJ/mol, or 13% of ωB97M-V's.", "its_parts_kJ_per_mol": {"ωB97M-V electronic energy": 103.9, "spin–orbit shift": 0.0, "PBE0-D3(BJ) zero-point energy": -20.4, "heating to 298 K": 4.0}, "PBE0-D3(BJ)_entropy_at_298_K_J_per_mol_K": 151, "ωB97M-V_Gibbs_energy_at_1_bar_kJ_per_mol": {"298 K": 43, "500 K": 12, "700 K": -18}, "D3(BJ)_dispersion's_part_of_PBE0's_value_kJ_per_mol": 10.7}, "barrier": {"path": "One step, in the reactant's spin, in which a hydrogen moves from the ligand's β carbon to the centre, through a four-membered ring. No other mechanism was searched, and one may be faster.", "search": "This one came from the shape of the saddle of a close homologue, and was refined in PBE0-D3(BJ). It was followed downhill to both sides in PBE0-D3(BJ) too.", "check_against_measurements": "This reaction counts as unchecked, as the check had too few cases like it. A check on 9 measured activation energies (of β-hydride elimination from alkyls of B, Al and Ga, and of the decay of SiH4, Si2H6 and GeH4) missed its marks, as only 5 gave a saddle in PBE0. With ωB97M-V added for such saddles, 9 of the same cases give one, and ωB97M-V is off by a mean of 10 kJ/mol (6.3%), and most on Si2H6, whose saddle lies under its products. Its changes between like molecules are 83% off, and too few are clear for a verdict.", "from_the_separate_reactants_to_the_saddle_without_tunnelling": {"enthalpy_at_298_K_kJ_per_mol": {"ωB97M-V": 267.8, "PBE0-D3(BJ)": 243.7, "r²SCAN-D4": 226.4, "ωB97M(2)": 268.6, "CCSD(T)": 251.1}, "agreement": "The 5 values agree on its sign. They span 42 kJ/mol, or 16% of ωB97M-V's.", "its_parts_kJ_per_mol": {"ωB97M-V electronic energy": 286.7, "spin–orbit shift": 0.0, "PBE0-D3(BJ) zero-point energy": -19.1, "heating to 298 K": 0.3}, "PBE0-D3(BJ)_entropy_at_298_K_J_per_mol_K": 4, "ωB97M-V_Gibbs_energy_at_1_bar_kJ_per_mol": {"298 K": 267, "500 K": 266, "700 K": 265}, "D3(BJ)_dispersion's_part_of_PBE0's_value_kJ_per_mol": 0.9}, "saddle_in_PBE0-D3(BJ)": {"imaginary_wavenumber_cm⁻¹": 939, "breaking": [{"bond": "C–H", "length_Å": 1.312, "order": 0.51}, {"bond": "As–C", "length_Å": 2.79, "order": 0.53}], "forming": [{"bond": "As–H", "length_Å": 1.831, "order": 0.47}], "moving_hydrogen's_intrinsic_charge_e": 0.13, "centre's_intrinsic_charge_e": -0.07, "atoms_Å": "As 0.000 0.000 0.000; H 0.507 -0.850 1.194; H -1.401 -0.556 0.169; C -0.745 2.858 -1.869; C -1.528 1.610 -1.690; C -1.295 0.458 -2.447; H -1.220 3.492 -2.630; H -0.687 3.443 -0.952; H 0.268 2.646 -2.214; H -2.395 1.646 -1.040; H -0.465 -0.280 -1.749; H -2.113 -0.248 -2.556; H -0.677 0.575 -3.336"}}, "rates": {"method": "Transition-state theory for this one path, with no tunnelling or recrossing. It's capped where the step or its reverse would outrun the collisions of hard spheres 5 Å across. It's the forward rate alone, in the high-pressure limit, so a small molecule at a reactor's pressure can be far slower, and a surface far faster. The rates aren't checked against measurements, and an error of 10 kJ/mol changes one 8-fold at 300 °C. The methods share their entropies, whose error can be tenfold too, and isn't in the spread.", "200 °C": {"log10_of_the_rate_per_s": {"ωB97M-V": -16.4, "PBE0-D3(BJ)": -13.7, "r²SCAN-D4": -11.8, "ωB97M(2)": -16.5, "CCSD(T)": -14.5}, "spread_across_methods_in_powers_of_ten": 4.7, "in_ωB97M-V": {"set_by": "the saddle", "ΔH_kJ_per_mol": 268, "log10_of_the_prefactor_of_exp(−ΔH/RT)_per_s": 13.2}}, "300 °C": {"log10_of_the_rate_per_s": {"ωB97M-V": -11.1, "PBE0-D3(BJ)": -8.9, "r²SCAN-D4": -7.3, "ωB97M(2)": -11.2, "CCSD(T)": -9.6}, "spread_across_methods_in_powers_of_ten": 3.8, "in_ωB97M-V": {"set_by": "the saddle", "ΔH_kJ_per_mol": 268, "log10_of_the_prefactor_of_exp(−ΔH/RT)_per_s": 13.3}}, "400 °C": {"log10_of_the_rate_per_s": {"ωB97M-V": -7.4, "PBE0-D3(BJ)": -5.6, "r²SCAN-D4": -4.2, "ωB97M(2)": -7.5, "CCSD(T)": -6.1}, "spread_across_methods_in_powers_of_ten": 3.3, "in_ωB97M-V": {"set_by": "the saddle", "ΔH_kJ_per_mol": 268, "log10_of_the_prefactor_of_exp(−ΔH/RT)_per_s": 13.4}}}, "species": [{"species": "AsH2(iPr)", "name": "isopropylarsine", "formula": "C3H9As", "spin": "singlet", "starts_relaxed": {"by the learned potential": 24, "by DFT, until clearly higher": 2}, "in_PBE0-D3(BJ)": {"bonds_to_the_centre": [{"ligand": "H", "count": 2, "distances_Å": {"As–H": 1.522}, "bond_order": 0.98, "relaxed_force_constant_N_per_m": 278, "ligand's_intrinsic_charge_e": -0.03}, {"ligand": "iPr", "count": 1, "distances_Å": {"As–C": 1.986}, "bond_order": 0.96, "relaxed_force_constant_N_per_m": 221, "ligand's_intrinsic_charge_e": -0.11}], "angles_degrees": {"C–As–H": [95, 96], "H–As–H": [92]}, "centre's_charge_e": {"intrinsic": 0.18, "Bader": 0.79}, "dipole_moment_D": 1.12, "highest_filled_level_eV": -7.09, "orbital_gap_eV": 6.79, "zero_point_energy_kJ_per_mol": 287.0, "entropy_at_298_K_J_per_mol_K": 337, "strongest_harmonic_infrared_bands_[cm⁻¹,km/mol]": [[2170, 96], [2184, 118], [3030, 68], [3100, 51], [3126, 21]], "atoms_Å": "As 0.000 0.000 0.000; H -0.619 -0.970 -0.995; H -0.552 1.203 -0.753; C -1.308 1.056 2.311; C -1.492 -0.072 1.308; C -2.866 -0.045 0.669; H -1.410 2.030 1.826; H -2.067 1.000 3.096; H -0.328 1.022 2.791; H -1.347 -1.029 1.819; H -3.019 0.886 0.117; H -3.649 -0.109 1.433; H -3.007 -0.872 -0.028"}}, {"species": "AsH3", "name": "arsine", "formula": "H3As", "spin": "singlet", "starts_relaxed": {"by the learned potential": 16, "by DFT, until clearly higher": 3}, "in_PBE0-D3(BJ)": {"bonds_to_the_centre": [{"ligand": "H", "count": 3, "distances_Å": {"As–H": 1.518}, "bond_order": 1.0, "relaxed_force_constant_N_per_m": 284, "ligand's_intrinsic_charge_e": -0.01}], "angles_degrees": {"H–As–H": [92]}, "centre's_charge_e": {"intrinsic": 0.03, "Bader": 0.8}, "dipole_moment_D": 0.23, "highest_filled_level_eV": -7.91, "orbital_gap_eV": 7.56, "zero_point_energy_kJ_per_mol": 57.3, "entropy_at_298_K_J_per_mol_K": 223, "strongest_harmonic_infrared_bands_[cm⁻¹,km/mol]": [[924, 24], [1016, 21], [2198, 75], [2213, 201]], "atoms_Å": "As 0.000 0.000 0.000; H -1.062 0.108 -1.080; H -0.704 1.030 0.864; H 0.853 1.067 -0.663"}}, {"species": "propene", "name": "propene", "formula": "C3H6", "smiles": "C=CC", "spin": "singlet"}], "run_times": ["search over shapes, conformers and spins, with the learned potential OrbMol-v2, 3 runs (4 to 13 atoms): 14 to 40 s each on 4 vCPUs (AMD EPYC).", "PBE0-D3(BJ) relaxations and vibrations, in the DFT code, 3 runs (4 to 13 atoms): 12 to 177 s each on 4 vCPUs (AMD EPYC).", "single points in four functionals, with PBE0's charges and bond orders, in the DFT code, 4 runs (4 to 13 atoms): 10 to 208 s each on 4 vCPUs (AMD EPYC, Intel Xeon).", "CCSD(T) in a triple-zeta basis, and MP2 in a quadruple-zeta one, in the DFT code, 2 runs (13 atoms): 41 to 89 s each on 16 vCPUs (AMD EPYC, Intel Xeon).", "CCSD(T) in a triple-zeta basis, and MP2 in a quadruple-zeta one, in the DFT code (4 atoms): 5 s on 4 vCPUs (AMD EPYC).", "CCSD(T) in a triple-zeta basis, and MP2 in a quadruple-zeta one, in the DFT code (9 atoms): 7 s on 8 vCPUs (AMD EPYC).", "search for the saddle point, with the learned potential OrbMol-v2 (13 atoms): 440 s on 4 vCPUs (AMD EPYC).", "PBE0-D3(BJ) saddle search and vibrations, in the DFT code (13 atoms): 308 s on 4 vCPUs (Intel Xeon)."]}